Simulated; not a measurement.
{"formula": "Y2Pd3Pt3", "space_group": "Pmmm", "property": "Bader charges", "method": {"name": "r²SCAN, with Bader's analysis of the density", "program": "our DFT code", "known_error": "In our tests on over 100 crystals, our DFT code's and VASP's mean charges of an element differed by 0.01 e in the median, and by about 0.3 e at most, in perchlorates, where our DFT code's match a calculation with all the electrons."}, "notes": ["Sites are numbered by element in the order of the structure's list, and are given only where an element's atoms differ by 0.05 e or more.", "A Bader charge is not an oxidation state: in a salt it's usually smaller, and in an alloy it also counts how the atoms share the space.", "Our own script averages the atoms' charges, and gives any maximum of the density on a bond between two like atoms of a non-metal or metalloid to those atoms.", "Electrons between the atoms, as in an electride, count as an atom's unless the density has a maximum there.", "The values leave out spin–orbit coupling."], "values": {"mean_charges_e": {"Y": 1.77, "Pd": -0.41, "Pt": -0.77}, "charges_of_unlike_sites_e": {"Pd1": -0.45, "Pd2": -0.35, "Pd3": -0.43, "Pt1": -0.73, "Pt2": -0.79}, "mean_basin_volumes_Å3": {"Y": 12.7, "Pd": 17.3, "Pt": 20.1}}, "structure": {"cell": {"a": 4.085, "b": 4.133, "c": 8.144}, "sites": [["Y", "2q", 0, 0, 0.2503], ["Pd", "1b", 0.5, 0, 0], ["Pd", "1d", 0.5, 0, 0.5], ["Pd", "1e", 0, 0.5, 0], ["Pt", "1g", 0, 0.5, 0.5], ["Pt", "2t", 0.5, 0.5, 0.2499]], "relaxed_in": "r²SCAN", "starting_structure": "a calculated one from the Alexandria database"}, "ground_state": {"method": "r²SCAN", "program": "our DFT code", "energy_above_hull_meV_per_atom": 1, "magnetic_order": "none"}, "run_times": {"this_property": ["Our DFT code, r²SCAN single point with Bader charges (8 atoms, 648 k-points): 32 s on 4 vCPUs (AMD EPYC)."]}}